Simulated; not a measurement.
{"formula": "C6H6N2O2", "space_group": "P2_1/c", "property": "spin–orbit splittings at the band edges", "method": {"name": "r²SCAN with spin–orbit coupling", "program": "dft", "known_error": "In our tests on 11 semiconductors with no atom heavier than tellurium, r²SCAN's split-off energies were typically 5% under the measured ones (in Carrier and Wei, arXiv:cond-mat/0403409), while its gaps are usually too narrow, and its spin splittings have had only one test against measurement (Sakano et al., arXiv:1205.3005)."}, "notes": ["The bands, and so the gap, were made self-consistent with spin–orbit coupling, with no atom moved.", "The crystal has an inversion, which with time reversal keeps every level twofold, so no band's spins are split.", "Coordinates of k are in the reciprocal axes of the conventional cell."], "caution": "The crystal's structure or ground state is in some doubt; see the notes after the results.", "structure": {"cell": {"a": 5.124, "b": 5.291, "c": 10.949, "beta": 106}, "sites": [["C", "4e", 0.0074, 0.0198, 0.1327], ["C", "4e", 0.1902, 0.1327, 0.9475], ["C", "4e", 0.1919, 0.1526, 0.0856], ["H", "4e", 0.0108, 0.0377, 0.2317], ["H", "4e", 0.3988, 0.1811, 0.7508], ["H", "4e", 0.4964, 0.0941, 0.6124], ["O", "4e", 0.3692, 0.2476, 0.4133], ["N", "4e", 0.38, 0.1976, 0.6555]], "relaxed_in": "r²SCAN+rVV10", "starting_structure": "a measured one from the Crystallography Open Database"}, "values": {"r²SCAN_gap_without_the_coupling_eV": 1.4, "r²SCAN_gap_with_the_coupling_eV": 1.4, "valence_top_at": "near k = (0.37, 0.38, −0.37)", "conduction_bottom_at": "zone-boundary point k = (0.5, 0, 0)", "valence_spin_splitting_meV": 0, "valence_spin_splitting_coefficient_α_eV_Å": 0, "conduction_spin_splitting_meV": 0, "conduction_spin_splitting_coefficient_α_eV_Å": 0}, "ground_state": {"method": "r²SCAN+rVV10", "program": "dft", "energy_above_hull_meV_per_atom": 198, "magnetic_order": "none"}, "notes_on_the_results": {"notes": ["Without the coupling, neither edge is a threefold level that lies clear of the other bands, so no split-off energy is given.", "The remaining notes are on the crystal's structure and ground state.", "Another structure of this formula, a measured one (COD 2006588) in space group P2_1/c too, made of separate C₆H₆O₂N₂ molecules whose atoms are bonded differently, lies 41 meV per atom below the crystal.", "In our tests on crystals of molecules, so narrow a gap in r²SCAN+rVV10 was typically 25 to 40% narrower than HSE06's, which may itself be too narrow."]}, "run_times": {"this_property": ["r²SCAN single point (32 atoms, 36 k-points): 10 s on 4 vCPUs (AMD EPYC).", "r²SCAN single point (32 atoms, 144 k-points): 7 s on 16 vCPUs (AMD EPYC).", "r²SCAN single point with band energies, 3 runs (32 atoms, 36 k-points): from 5 s (bands at 17 k-points) to 8 s (bands at 97 k-points) on 16 vCPUs (AMD EPYC), summing to 20 s.", "r²SCAN+SOC single point with band energies (32 atoms, 36 k-points, with a search for the band edges over many further k-points): 10 s on 16 vCPUs (AMD EPYC).", "Together these used 11 vCPU-minutes."]}}